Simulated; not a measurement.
{"formula": "Li2PbSnCl8", "space_group": "P-1", "property": "refractive index and optical absorption", "method": {"name": "r²SCAN+rVV10 by independent particles, moved to HSE06's gap, without excitons, local fields, phonons or spin–orbit coupling", "program": "dft", "known_error": "In our tests on 54 crystals with direct gaps over 1.2 eV, it missed the refractive index measured below the gap by 3% on average, while Abbe numbers were about a quarter too high, and absorption near the edge was often only half the measured."}, "notes": ["If p, d or f levels of Pb form a band edge, spin–orbit coupling mixes them, which can brighten a weak or forbidden transition, though not one that parity forbids.", "The onsets share the error of HSE06's gap. In our tests on 31 oxides and halides of Zn, Cd, Ga, In, Ge, Sn or Sb, HSE06's gap was nearly always narrower than the measured one, by 0.55 eV on average.", "In our tests on five halides of Tl or Pb, HSE06's gap with the coupling was 0.4 to 1.0 eV narrower than the measured one.", "Coordinates of k are in the reciprocal axes of the conventional cell.", "The remaining notes are on the crystal's structure and ground state.", "Without spin–orbit coupling, the gap in r²SCAN+rVV10 of a halide of Tl or Pb is typically about 10% too narrow."], "structure": {"cell": {"a": 6.233, "b": 6.412, "c": 8.222, "alpha": 69.7, "beta": 90.24, "gamma": 79.47}, "sites": [["Li", "2i", 0.468, 0.3359, 0.1865], ["Pb", "1a", 0, 0, 0], ["Sn", "1b", 0, 0, 0.5], ["Cl", "2i", 0.0903, 0.2707, 0.2145], ["Cl", "2i", 0.1405, 0.2166, 0.6534], ["Cl", "2i", 0.3556, 0.762, 0.531], ["Cl", "2i", 0.4264, 0.73, 0.0665]], "relaxed_in": "r²SCAN+rVV10", "starting_structure": "a calculated one from the Alexandria database"}, "values": {"refractive_index_at_long_wavelengths": 1.85, "electronic_permittivity": 3.44, "refractive_index_at_589_nm": 1.9, "refractive_index_at_589_nm_by_polarisation": {"at 28° from b": 1.85, "at 34° from c": 1.91, "at 44° from a": 1.94}, "birefringence_at_long_wavelengths": 0.077, "birefringence_at_589_nm": 0.087, "abbe_number": 25, "onset_of_direct_absorption_at_1_per_μm_eV": 3.66, "onset_above_band_gap_eV": 0.15, "onset_of_direct_absorption_at_10_per_μm_eV": 4.93, "direct_absorption_at_589_nm_per_μm": 0, "efficiency_of_an_ideal_solar_cell_0.5_μm_thick_by_direct_absorption_percent": 0.6}, "ground_state": {"method": "r²SCAN+rVV10", "program": "dft", "energy_above_hull_meV_per_atom": 64, "magnetic_order": "none"}, "notes_on_the_results": {"notes": ["Every transition is moved up by 0.72 eV, which makes the least direct gap 3.66 eV, as in HSE06. The band gap in HSE06 is 3.51 eV, and without phonons nothing is absorbed between the two.", "The transition across r²SCAN+rVV10's least direct gap, at a point near k = (0.06, 0.23, 0.4), is weak: its Kane energy 2|p|²/m is 0.18 eV, as a mean over polarisations. The first transition at that point whose mean Kane energy is 1 eV or more lies 2.23 eV higher.", "The polarisations' onsets lie close together: their spread, from where one reaches 1 per μm to where all do, is 0.07 eV.", "Up to 11 eV, the mean ε₂, smoothed by 0.1 eV, has peaks of 0.47 at 3.8 eV, 4.9 at 6.6 eV, 6.1 at 7.5 eV and 3.9 at 9.9 eV."]}, "run_times": {"this_property": ["HSE06 single point with band energies (12 atoms, 40 k-points, bands at 6 k-points): 34 s on 16 vCPUs (Intel Xeon).", "r²SCAN+rVV10 single point with independent-particle optics (12 atoms, 72 k-points, 36-point k-mesh for the optics, 101 bands, k·p interpolation between the k-points): 18 s on 16 vCPUs (Intel Xeon).", "r²SCAN+rVV10 single point with independent-particle optics (12 atoms, 72 k-points, 1 k-point for the optics, 25 empty bands): 11 s on 16 vCPUs (Intel Xeon).", "Together these used 17 vCPU-minutes."]}}